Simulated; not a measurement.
{"formula": "Ba8CuGa2", "space_group": "C2/m", "property": "orbital make-up of the electronic states", "method": {"name": "r²SCAN, with Löwdin's projections of the states", "program": "our DFT code", "known_error": "In our tests on 61 crystals, our DFT code and VASP agreed within 0.05 eV on a centre and 1 point on a share nine times in ten, but another choice of orbitals often changes a share by 10 to 60% of itself, and typically moves a centre by 0.1 eV, or by 0.3 for an early metal's d and 0.7 for a metal's p."}, "notes": ["Our DFT code projects the states on free atoms' orbitals, made orthogonal by Löwdin's method, and our own script averages over energy, so counts and shares are approximate.", "A shell's centre is the mean energy of the middle 80% of its filled states, over all its element's atoms, and its marks are the means around their 10% and 90% points. Its count includes its share of the bonds, so a formally empty shell has one too.", "Energies are from the Fermi level, and states are counted down to −12 eV, or −17 for Ba 5p, Ga 4s and Ga 4p. A shell may have gaps between its marks, so its centre is a mean and needn't be a level. Weight in a distant band can pull a mark far out, and the centre too.", "Densities of states are of both spins, and are converged to about 5%, except beside narrow peaks and in dips. Those at the Fermi level are averaged over about 0.1 eV, so beside a steep edge they take in its tail.", "The rest of the states lies in shells that aren't named, such as most elements' outer s, or in no orbital, as between the atoms. Most metals' empty p shells aren't projected on, so their neighbours' counts and shares take in part of that weight.", "The empty d shell of Ba is projected on for the shares, and not for the counts.", "The d shell of Ba is wide enough to take in part of the neighbours' states, so its weight at the Fermi level can be too high.", "These states are calculated without spin–orbit coupling, which would split Ba 5p."], "caution": "The crystal's structure or ground state is in some doubt; see the notes after the results.", "values": {"filled_shells": {"Ba 5p": {"electrons_per_atom": 6.0, "centre_eV": -14.44, "lower_mark_eV": -14.8, "upper_mark_eV": -14.1}, "Cu 3d": {"electrons_per_atom": 9.9, "centre_eV": -2.52, "lower_mark_eV": -2.6, "upper_mark_eV": -2.5}, "Ga 4s": {"electrons_per_atom": 1.7, "centre_eV": -5.37, "lower_mark_eV": -5.6, "upper_mark_eV": -4.6}, "Ga 4p": {"electrons_per_atom": 3.5, "centre_eV": -0.78, "lower_mark_eV": -2.8, "upper_mark_eV": -0.2}}, "states_at_the_fermi_level_per_eV_per_atom": 0.63, "mean_states_per_eV_per_atom_in_ranges_from_the_fermi_level": {"−1.5 to 0 eV": 0.96, "−0.3 to 0 eV": 0.71, "0 to 0.3 eV": 0.73, "0 to 1.5 eV": 1.19}, "shares_at_the_fermi_level_percent": {"Ba 5d": 63, "Ga 4p": 20, "Cu 3d": 1, "the rest": 16}, "states_at_the_fermi_level_per_eV_per_atom_of_its_element": {"Ba 5d": 0.55, "Cu 3d": 0.038, "Ga 4s": 0.009, "Ga 4p": 0.68}}, "structure": {"cell": {"a": 21.366, "b": 5.693, "c": 8.072, "beta": 103.43}, "sites": [["Ba", "4i", 0.0936, 0, 0.4339], ["Ba", "4i", 0.1645, 0, 0.9662], ["Ba", "4i", 0.2872, 0, 0.6796], ["Ba", "4i", 0.4588, 0, 0.1943], ["Cu", "2a", 0, 0, 0], ["Ga", "4i", 0.3092, 0, 0.2775]], "relaxed_in": "r²SCAN", "starting_structure": "a calculated one from the Alexandria database"}, "ground_state": {"method": "r²SCAN", "program": "our DFT code", "energy_above_hull_meV_per_atom": 34, "magnetic_order": "antiferromagnetic"}, "notes_on_the_results": {"notes": ["Within 1.5 eV of the Fermi level the density of states, per eV and atom and averaged over about 0.1 eV, is highest (1.59) at +1.40 eV. Within 1.5 eV of the Fermi level it is lowest (0.61) at −0.05 eV.", "The remaining notes are on the crystal's structure and ground state.", "Only some starts reach its moments, and DFT often gives such a metal moments that the real one lacks, so this one's may not be real."]}, "run_times": {"this_property": ["Our DFT code, r²SCAN single point with density of states, 3 runs (22 atoms, 720-point k-mesh for the density of states, spin-polarised): from 18 min (147 k-points) to 30 min (400 k-points) on 32 vCPUs, summing to 68 min.", "Of these, the runs added for the analysis of the shells (methods run: r²SCAN) used 27 vCPU-hours.", "Of these, the runs added for the analysis of the Fermi level (methods run: r²SCAN) used 9.3 vCPU-hours.", "A calculation may also rest on runs that weren't added for it."]}}